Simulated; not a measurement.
{"formula": "Cs2Sc2Sb2S", "space_group": "I4/mmm", "property": "Bader charges", "method": {"name": "r²SCAN+rVV10, with Bader's analysis of the density", "program": "our DFT code", "known_error": "In our tests on over 100 crystals, our DFT code's and VASP's mean charges of an element differed by 0.01 e in the median, and by about 0.3 e at most, in perchlorates, where our DFT code's match a calculation with all the electrons."}, "notes": ["A Bader charge is not an oxidation state: in a salt it's usually smaller, and in an alloy it also counts how the atoms share the space.", "Our own script averages the atoms' charges, and gives any maximum of the density on a bond between two like atoms of a non-metal or metalloid to those atoms.", "Electrons between the atoms, as in an electride, count as an atom's unless the density has a maximum there.", "The values leave out spin–orbit coupling."], "caution": "The crystal's structure or ground state is in some doubt; see the notes after the results.", "structure": {"cell": {"a": 4.943, "c": 19.164}, "sites": [["Cs", "4e", 0, 0, 0.1828], ["Sc", "4c", 0, 0.5, 0], ["Sb", "4e", 0, 0, 0.4011], ["S", "2a", 0, 0, 0]], "relaxed_in": "r²SCAN+rVV10", "starting_structure": "a calculated one from the Alexandria database"}, "values": {"mean_charges_e": {"Cs": 0.69, "Sc": 1.64, "Sb": -1.6, "S": -1.46}, "mean_basin_volumes_Å3": {"Cs": 41.1, "Sc": 12.1, "Sb": 50.5, "S": 26.4}}, "ground_state": {"method": "r²SCAN+rVV10", "program": "our DFT code", "energy_above_hull_meV_per_atom": 0, "magnetic_order": "none"}, "notes_on_the_results": {"notes": ["The remaining notes are on the crystal's structure and ground state.", "The crystal's strongest bonds, judged by their lengths, formed layers before its relaxation, and now form a three-dimensional network."]}, "run_times": {"this_property": ["Our DFT code, r²SCAN+rVV10 single point with Bader charges (7 atoms, 392 k-points): 34 s on 4 vCPUs (Intel Xeon)."]}}